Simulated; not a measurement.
{"formula": "PbTiO3", "space_group": "Imma", "property": "effective masses", "method": {"name": "r²SCAN without spin–orbit coupling or phonons, as the bare bands' conductivity masses, averaged over each edge's carriers at 300 K", "program": "The DFT code and BoltzTraP2 26.3.1", "known_error": "In our tests against HSE06 with spin–orbit coupling, r²SCAN's mean masses were 8% off for the electrons of 12 semiconductors and 13% off for the holes of nine, which were mostly too light."}, "notes": ["A carrier's mass is the harmonic mean over directions.", "The distance to the next band is the least at one k-point, among the states within 0.1 eV of the edge.", "Spin–orbit coupling on its heavy atoms can change the masses markedly.", "Coordinates of k are in the reciprocal axes of the conventional cell.", "The remaining notes are on the crystal's structure and ground state.", "A real form can lie above another if it is made at high pressure or temperature. DFT can also misrank two forms, as r²SCAN puts rutile above anatase, and hcp Co above bcc.", "The gap in r²SCAN is typically 20 to 30% too narrow, by our tests."], "caution": "Some of these results are doubtful; see the notes after them.", "structure": {"cell": {"a": 5.564, "b": 7.861, "c": 5.57}, "sites": [["Pb", "4e", 0, 0.25, 0.4992], ["Ti", "4a", 0, 0, 0], ["O", "4e", 0, 0.25, 0.9778], ["O", "8g", 0.25, 0.0114, 0.25]], "relaxed_in": "r²SCAN", "starting_structure": "a calculated one from the Open Quantum Materials Database"}, "values": {"electron_mass_mₑ": 0.77, "electron_masses_by_direction_mₑ": {"along a": 0.73, "along c": 0.74, "along b": 0.85}, "electron_density_of_states_mass_mₑ": 5.6, "effective_density_of_conduction_states_at_300_K_per_cm3": 3.4e+20, "conduction_bottom_at": "zone-boundary point k = (0, 1, 0)", "distance_to_the_next_conduction_band_eV": 0.0, "hole_mass_mₑ": 0.53, "hole_masses_by_direction_mₑ": {"along b": 0.5, "along a": 0.52, "along c": 0.56}, "hole_density_of_states_mass_mₑ": 1.2, "effective_density_of_valence_states_at_300_K_per_cm3": 3.3e+19, "valence_top_at": "zone-boundary point k = (0, 1, 0)", "distance_to_the_next_valence_band_eV": 0.44}, "ground_state": {"method": "r²SCAN", "program": "dft", "energy_above_hull_meV_per_atom": 29, "magnetic_order": "none"}, "notes_on_the_results": {"notes": ["With spin–orbit coupling the conduction bottom is at Γ, so the electrons' masses may differ from these.", "The remaining notes are on the crystal's structure and ground state.", "The crystal's relaxation began in space group Pnma with 20 atoms in the primitive cell, and ended within 0.03 Å of the higher symmetry of space group Imma.", "The crystal lies 29 meV per atom above another structure of this formula, a measured one (COD 2107521) in space group P4mm."]}, "run_times": {"this_property": ["r²SCAN single point with band energies, 3 runs (10 atoms, 4×4×4 k-mesh): from 6 s (bands at 1 k-point) to 13 s (bands at 152 k-points) on 4 vCPUs (AMD EPYC), summing to 29 s.", "r²SCAN single point with band energies, 4 runs (10 atoms, 4×4×4 k-mesh): from 5 s (bands at 261 k-points) to 11 s (bands at 320 k-points) on 16 vCPUs (AMD EPYC), summing to 33 s.", "BoltzTraP2, band interpolation and Boltzmann transport (10 atoms, 4 bands, 743 irreducible k-points): 34 s on 4 vCPUs (AMD EPYC).", "Together these used 13 vCPU-minutes."]}}